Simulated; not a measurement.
{"formula": "TiCr2Al5", "space_group": "I4/mmm", "property": "altermagnetism and spin splitting", "method": {"name": "r²SCAN", "program": "dft", "known_error": "Its classing of a given order agreed with a second analysis for all 137 antiferromagnets in our tests, so it is as sure as the calculated order and structure."}, "notes": ["In the calculated order, spins are opposed in all of the Cr–Cr pairs at 2.80 Å and in none at 3.95 Å. The real crystal's pattern can be another.", "The remaining notes are on the crystal's structure and ground state.", "r²SCAN puts the magnetic metals Cr, Fe and Co too low in energy beside many of their compounds, so one that has been made can seem unstable, most of all where that element is among its competing phases.", "r²SCAN can give a metal moments that are too large, or that the real one lacks, and can choose the wrong order."], "values": {"is_altermagnet": false, "largest_spin_moment_within_a_sphere_μB": 3.0}, "structure": {"cell": {"a": 3.954, "c": 15.403}, "sites": [["Ti", "2a", 0, 0, 0], ["Cr", "4e", 0, 0, 0.2459], ["Al", "2b", 0, 0, 0.5], ["Al", "8g", 0, 0.5, 0.1314]], "relaxed_in": "r²SCAN", "starting_structure": "a calculated one from the Alexandria database"}, "ground_state": {"method": "r²SCAN", "program": "dft", "energy_above_hull_meV_per_atom": 62, "magnetic_order": "antiferromagnetic"}, "notes_on_the_results": {"notes": ["It isn't an altermagnet, since an inversion takes one spin's atoms to the other's, which makes the two spins' bands the same at every k-point. None of the orders that were searched is one."]}}